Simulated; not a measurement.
{"formula": "Mn2FeO4", "space_group": "I4_1/amd", "property": "magnetic ordering temperature, exchange couplings and magnons", "method": {"name": "r²SCAN linear response, with a classical Monte Carlo", "program": "The DFT code and UppASD 6.0.2", "known_error": "On insulators it came within a fifth of the measured ordering temperature for 10 of 16 in our first test, but within a quarter for only 3 of 11 in a second, where it gave 0.5 to 5 times the measured one."}, "notes": ["The spins are turned slightly, with all the electrons free to relax, and the energy is mapped on E = −Σ J e·e over pairs of unit vectors, so a positive J favours parallel spins.", "The response is on a k-mesh of 600 points, with 152 empty bands and a smearing of 0.1 eV.", "The response leaves out the U with which the crystal was relaxed.", "The Curie–Weiss temperature is much rougher than an ordering temperature, and can have the wrong sign where couplings compete.", "The remaining notes are on the crystal's structure and ground state.", "In our tests on oxides, the gap in r²SCAN with a U missed measured ones by 0.5 eV on average, and was about as often too wide as too narrow.", "r²SCAN+U can choose the wrong magnetic order, or give one to a crystal that really has none."], "caution": "The crystal's structure or ground state is in some doubt; see the notes after the results.", "structure": {"origin_choice": 2, "cell": {"a": 5.727, "c": 9.431}, "sites": [["Mn", "8c", 0, 0, 0], ["Fe", "4b", 0, 0.25, 0.375], ["O", "16h", 0, 0.0227, 0.7573]], "relaxed_in": "r²SCAN+U (U = 1.7 eV on Mn and 2.5 eV on Fe)", "starting_structure": "a calculated one from the Materials Project"}, "values": {"curie_temperature_K": null}, "ground_state": {"method": "r²SCAN+U", "program": "dft", "energy_above_hull_meV_per_atom": 48, "magnetic_order": "ferrimagnetic"}, "notes_on_the_results": {"notes": ["Since this calculation closes the gap, none of the figures below is given as a value.", "In this calculation it is a metal, although the ground state has a gap, so what follows are a metal's couplings and may be far from the insulator's. Its spins are Mn 4.08 and Fe 4.17 μB, with what they induce around them.", "The chief couplings in meV, each with the first atom's number of such neighbours and how their spins lie: Mn–Mn −19.6 (2 at 2.86 Å, parallel), −2.7 (4 at 3.11 Å, parallel), +3.9 (2 at 5.73 Å, parallel), +0.4 (2 at 5.73 Å, parallel); Mn–Fe −25.2 (4 at 3.41 Å, opposed), −16.0 (2 at 3.82 Å, opposed), −1.6 (4 at 5.29 Å, opposed); Fe–Fe +2.0 (4 at 3.71 Å, parallel).", "All of one atom's couplings add up to: Mn +104, Fe +292 meV. In such a sum each counts as positive where it favours this order. The model fades them out between 7 and 14 Å, and each sum is of the faded ones, though the chief couplings are given whole. In the model, parallel spins lie 187 meV per spin above this order, with the structure held.", "In the model this order is stable against every small turn, so no spiral, canting or other order lies lower.", "In a classical Monte Carlo (UppASD) it orders at 562 K, against 725 K in mean field. The Curie–Weiss temperature is −805 K. In a ferrimagnet the Curie–Weiss temperature describes only the susceptibility far above the transition, and says little about the transition itself.", "Magnons, by UppASD's linear spin-wave theory without anisotropy: their band is 147 meV wide, and the stiffness D of ħω = Dq² is 645 meV Å², the geometric mean of three principal values that run from 510 to 720. That is an exchange stiffness A of 13 pJ/m. The higher magnons would be broadened by the electrons' spin flips.", "The remaining notes are on the crystal's structure and ground state.", "Another structure of this formula, one from the Materials Project in space group Imma, lies 29 meV per atom below the crystal."]}, "run_times": {"this_property": ["r²SCAN single point (14 atoms, 5×5×5 k-mesh, spin-polarised, light settings): 18 s on 4 vCPUs (AMD EPYC).", "r²SCAN single point with exchange couplings (14 atoms, 600 k-points, spin-polarised): 37 min on 16 vCPUs (AMD EPYC).", "UppASD, classical Heisenberg Monte Carlo temperature scan with the model's ground state and spin waves (6 spins and 1,350 couplings per cell, supercells of some thousands of spins): 23 s on 16 vCPUs (AMD EPYC).", "Together these used 10 vCPU-hours."]}}